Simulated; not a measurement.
{"formula": "Ca3AuO", "space_group": "Pm-3m", "property": "plasma frequency and Fermi velocity", "method": {"name": "r²SCAN", "program": "The DFT code and BoltzTraP2 26.3.1", "known_error": "In our tests on 28 metals, its plasma frequencies missed the measured ones by 13% in the median and were mostly too high, most of all in the magnets Fe and FeSn, at 1.7 and 2.6 times the measured."}, "notes": ["BoltzTraP2 interpolated the bands from 182 irreducible k-points. The sums over the Fermi surface are at 300 K, without spin–orbit coupling. The plasma frequency is Drude's, unscreened. All electrons are taken to have one mean free path λ, which isn't calculated. Correlations that make electrons heavier are left out."], "values": {"plasma_frequency_eV": 3.8, "rms_fermi_velocity_1e5_m_per_s": 5.73, "resistivity_times_mean_free_path_1e-16_ohm_m2": 21.3}, "structure": {"cell": {"a": 4.742}, "sites": [["Ca", "3c", 0, 0.5, 0.5], ["Au", "1a", 0, 0, 0], ["O", "1b", 0.5, 0.5, 0.5]], "relaxed_in": "r²SCAN", "starting_structure": "a calculated one from the Alexandria database"}, "ground_state": {"method": "r²SCAN", "program": "dft", "energy_above_hull_meV_per_atom": 79, "magnetic_order": "none"}, "notes_on_the_results": {"notes": ["On their own k-mesh, these sums have 0.36 states per eV and atom at the Fermi level."]}, "run_times": {"this_property": ["r²SCAN single point with band energies, 5 runs (5 atoms, 500 k-points): from 7 s (bands at 182 k-points) to 12 s (bands at 320 k-points) on 4 vCPUs, summing to 49 s.", "BoltzTraP2, band interpolation and Boltzmann transport, 3 runs (5 atoms, 3 bands): from 8 s (85 irreducible k-points) to 10 s (182 irreducible k-points) on 4 vCPUs (AMD EPYC), summing to 27 s.", "Together these used 5.1 vCPU-minutes."]}}